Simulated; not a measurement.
{"formula": "NiB4O7", "space_group": "Cmcm", "property": "Raman spectrum", "method": {"name": "harmonic modes at Γ, from force constants by displacements in r²SCAN+U, and Raman tensors by perturbation theory in PBEsol, with Placzek's formula for a powder's areas at 532 nm and 300 K, off resonance", "program": "The DFT code, with our own scripts for the modes, their symmetries and their areas", "known_error": "In our tests on 11 magnets with a gap, ten of them with a U, half of 62 measured Raman lines were met within 1.2%, and nine in ten within 3.8%."}, "notes": ["Strongest means of largest area. Widths aren't calculated, and a narrow line may stand taller.", "At third order the DFT code takes a magnet only in a GGA without a U, whose gap is usually far too narrow, and the response may then be several times too large. So the lines' areas, the permittivity and any longitudinal frequency are unsettled, and nothing that rests on them counts as a value.", "Only a few kinds of bond are examined in naming a mode's motion, so it may also stretch others.", "The magnetic order has less symmetry than the atoms, and the modes are averaged over its domains, so any splitting that it causes is left out.", "Scattering by magnons is left out.", "The remaining notes are on the crystal's structure and ground state.", "In our tests on oxides of divalent Mn or Ni, the gap in r²SCAN with a U was mostly too narrow, by up to 1.8 eV.", "r²SCAN+U can choose the wrong magnetic order, or give one to a crystal that really has none."], "caution": "Some of these results are doubtful; see the notes after them.", "values": {"lines_allowed_by_symmetry": 36, "strongest_line_cm-1": null, "strongest_line_percent_of_area": null, "strongest_line_efficiency_1e-9_per_cm_per_sr": null, "total_efficiency_1e-9_per_cm_per_sr": null, "lines": [{"frequency_cm-1": 160, "symmetry": "B1g", "area_percent_of_strongest": null, "kinetic_energy_and_motion": "O 48%, Ni 45%"}, {"frequency_cm-1": 180, "symmetry": "Ag", "area_percent_of_strongest": null, "kinetic_energy_and_motion": "Ni 98%"}, {"frequency_cm-1": 201, "symmetry": "B3g", "area_percent_of_strongest": null, "kinetic_energy_and_motion": "Ni 77%, O 18%"}, {"frequency_cm-1": 205, "symmetry": "B2g", "area_percent_of_strongest": null, "kinetic_energy_and_motion": "O 87%"}, {"frequency_cm-1": 287, "symmetry": "B1g", "area_percent_of_strongest": null, "kinetic_energy_and_motion": "O 49%, Ni 47%"}, {"frequency_cm-1": 351, "symmetry": "Ag", "area_percent_of_strongest": null, "kinetic_energy_and_motion": "O 76%, B 24%"}, {"frequency_cm-1": 351, "symmetry": "B3g", "area_percent_of_strongest": null, "kinetic_energy_and_motion": "O 87%"}, {"frequency_cm-1": 374, "symmetry": "B1g", "area_percent_of_strongest": null, "kinetic_energy_and_motion": "O 61%, B 34%"}, {"frequency_cm-1": 428, "symmetry": "B2g", "area_percent_of_strongest": null, "kinetic_energy_and_motion": "O 57%, B 43%"}, {"frequency_cm-1": 462, "symmetry": "B3g", "area_percent_of_strongest": null, "kinetic_energy_and_motion": "O 88%"}, {"frequency_cm-1": 466, "symmetry": "Ag", "area_percent_of_strongest": null, "kinetic_energy_and_motion": "O 82%, B 18%"}, {"frequency_cm-1": 477, "symmetry": "B1g", "area_percent_of_strongest": null, "kinetic_energy_and_motion": "O 79%, B 21%"}, {"frequency_cm-1": 491, "symmetry": "B3g", "area_percent_of_strongest": null, "kinetic_energy_and_motion": "O 80%"}, {"frequency_cm-1": 501, "symmetry": "B2g", "area_percent_of_strongest": null, "kinetic_energy_and_motion": "O 72%, B 28%"}, {"frequency_cm-1": 550, "symmetry": "Ag", "area_percent_of_strongest": null, "kinetic_energy_and_motion": "O 97%"}, {"frequency_cm-1": 558, "symmetry": "B2g", "area_percent_of_strongest": null, "kinetic_energy_and_motion": "O 76%, B 24%"}, {"frequency_cm-1": 584, "symmetry": "B1g", "area_percent_of_strongest": null, "kinetic_energy_and_motion": "B 54%, O 46%"}, {"frequency_cm-1": 638, "symmetry": "Ag", "area_percent_of_strongest": null, "kinetic_energy_and_motion": "O 86%"}, {"frequency_cm-1": 659, "symmetry": "B1g", "area_percent_of_strongest": null, "kinetic_energy_and_motion": "O 67%, B 32%; stretches B–O"}, {"frequency_cm-1": 662, "symmetry": "B3g", "area_percent_of_strongest": null, "kinetic_energy_and_motion": "B 66%, O 34%"}, {"frequency_cm-1": 704, "symmetry": "B2g", "area_percent_of_strongest": null, "kinetic_energy_and_motion": "O 51%, B 49%; stretches B–O"}, {"frequency_cm-1": 728, "symmetry": "Ag", "area_percent_of_strongest": null, "kinetic_energy_and_motion": "O 56%, B 44%"}, {"frequency_cm-1": 757, "symmetry": "B1g", "area_percent_of_strongest": null, "kinetic_energy_and_motion": "O 85%"}, {"frequency_cm-1": 778, "symmetry": "B3g", "area_percent_of_strongest": null, "kinetic_energy_and_motion": "O 98%"}, {"frequency_cm-1": 818, "symmetry": "Ag", "area_percent_of_strongest": null, "kinetic_energy_and_motion": "O 69%, B 31%; stretches B–O"}, {"frequency_cm-1": 896, "symmetry": "B1g", "area_percent_of_strongest": null, "kinetic_energy_and_motion": "O 69%, B 31%; stretches B–O"}, {"frequency_cm-1": 928, "symmetry": "Ag", "area_percent_of_strongest": null, "kinetic_energy_and_motion": "O 72%, B 28%"}, {"frequency_cm-1": 930, "symmetry": "B3g", "area_percent_of_strongest": null, "kinetic_energy_and_motion": "O 60%, B 40%; stretches B–O"}, {"frequency_cm-1": 974, "symmetry": "B1g", "area_percent_of_strongest": null, "kinetic_energy_and_motion": "B 52%, O 48%; stretches B–O"}, {"frequency_cm-1": 994, "symmetry": "B2g", "area_percent_of_strongest": null, "kinetic_energy_and_motion": "B 53%, O 47%; stretches B–O"}, {"frequency_cm-1": 1032, "symmetry": "B1g", "area_percent_of_strongest": null, "kinetic_energy_and_motion": "B 83%, O 17%; stretches B–O"}, {"frequency_cm-1": 1084, "symmetry": "Ag", "area_percent_of_strongest": null, "kinetic_energy_and_motion": "B 80%, O 20%; stretches B–O"}, {"frequency_cm-1": 1107, "symmetry": "B2g", "area_percent_of_strongest": null, "kinetic_energy_and_motion": "B 89%; stretches B–O"}, {"frequency_cm-1": 1136, "symmetry": "B3g", "area_percent_of_strongest": null, "kinetic_energy_and_motion": "B 64%, O 36%; stretches B–O"}, {"frequency_cm-1": 1151, "symmetry": "B1g", "area_percent_of_strongest": null, "kinetic_energy_and_motion": "B 69%, O 31%; stretches B–O"}, {"frequency_cm-1": 1182, "symmetry": "Ag", "area_percent_of_strongest": null, "kinetic_energy_and_motion": "B 60%, O 40%; stretches B–O"}], "optical_modes_by_where_symmetry_allows_them": {"Raman": "10Ag + 11B1g + 7B2g + 8B3g", "infrared": "8B1u + 10B2u + 9B3u", "neither Raman nor infrared": "6Au"}, "mean_electronic_permittivity_in_PBEsol": null}, "structure": {"cell": {"a": 10.855, "b": 6.361, "c": 5.181}, "sites": [["Ni", "4c", 0, 0.2431, 0.25], ["B", "8e", 0.2017, 0, 0], ["B", "8g", 0.1159, 0.6847, 0.25], ["O", "4c", 0, 0.5675, 0.25], ["O", "8g", 0.2221, 0.5227, 0.25], ["O", "16h", 0.1266, 0.1859, 0.5229]], "relaxed_in": "r²SCAN+U (U = 2.4 eV on Ni)", "starting_structure": "a calculated one from the Materials Project"}, "ground_state": {"method": "r²SCAN+U", "program": "dft", "energy_above_hull_meV_per_atom": 5, "magnetic_order": "antiferromagnetic"}, "notes_on_the_results": {"notes": ["By the unsettled areas, the line of largest area, at 180 cm⁻¹ and of symmetry Ag, has an efficiency of 150 × 10⁻⁹ per cm and steradian, and 27% of the area of all the lines. Together, they have 548 × 10⁻⁹ per cm and steradian.", "In the vibration at 180 cm⁻¹, with the largest move of an atom taken as 0.1 Å, the first-order changes of length include −0.02 to +0.08 Å for Ni–O (2.01 to 2.06 Å long, and changing most at 2.06).", "For the three strongest lines by the unsettled areas, the sites with at least 15% of the kinetic energy are: Ni (98%) in the Ag line at 180 cm⁻¹; O3 (55%) and B2 (27%) in the Ag line at 928 cm⁻¹; O1 (40%), O2 (28%) and O3 (19%) in the Ag line at 638 cm⁻¹. An element's sites are numbered in the structure's order.", "With a least direct gap of only 0.84 eV in PBEsol, the Raman strengths are rough, and in our test a gap of 1.2 eV gave ZnO the wrong strongest line. They grow fast as a gap narrows, so any error in the gap shows in them, and a laser of 2.33 eV that is near the real gap, or above it, gives other strengths, by resonance.", "A separate calculation of its harmonic spectrum, by frozen waves, found no imaginary mode at its own wavevectors.", "The remaining notes are on the crystal's structure and ground state.", "The crystal lies 5 meV per atom above another structure of this formula, one from OQMD in space group P6_522."]}, "run_times": {"this_property": ["r²SCAN+U finite-difference Γ-point phonons with their ground state (48 atoms, 32 k-points, spin-polarised): 2.3 h on 16 vCPUs (AMD EPYC).", "PBEsol single point, 2 runs (48 atoms, spin-polarised): 10 s (32 k-points) and 29 s (108 k-points) on 16 vCPUs (AMD EPYC).", "PBEsol DFPT Raman tensors and χ⁽²⁾ with their ground state (48 atoms, 36 k-points, 4×4×4 k-mesh for the field's response in a reduced basis, spin-polarised): 58 min on 32 vCPUs (AMD EPYC).", "PBEsol single point with band energies, 2 runs (48 atoms, 108 k-points, spin-polarised): 40 s (bands at 46 k-points) and 91 s (bands at 196 k-points) on 16 vCPUs (AMD EPYC).", "Together these used 69 vCPU-hours."]}}